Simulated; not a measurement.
{"formula": "Tm2Au2In", "space_group": "P4/mbm", "property": "plasma frequency and Fermi velocity", "method": {"name": "r²SCAN", "program": "Our DFT code and BoltzTraP2 26.3.1", "known_error": "In our tests on 28 metals, its plasma frequencies missed the measured ones by 13% in the median and were mostly too high, most of all in the magnets Fe and FeSn, at 1.7 and 2.6 times the measured."}, "notes": ["BoltzTraP2 interpolated the bands from 1573 irreducible k-points. The sums over the Fermi surface are at 300 K, without spin–orbit coupling. The plasma frequency is Drude's, unscreened. All electrons are taken to have one mean free path λ, which isn't calculated. Correlations that make electrons heavier are left out.", "The remaining notes are on the crystal's structure and ground state.", "Tm is calculated as trivalent, with its 4f electrons held in the core, so their moment and levels are left out. Its PAW file is pslibrary's, regenerated with an added f projector that was set by agreement with VASP.", "The ground state's values with spin–orbit coupling are our DFT code's without it, plus the changes that VASP finds in r²SCAN, since our DFT code can't add it with our PAW files that hold 4f electrons in the core."], "structure": {"cell": {"a": 7.839, "c": 3.638}, "sites": [["Tm", "4g", 0.1678, 0.6678, 0], ["Au", "4h", 0.3704, 0.8704, 0.5], ["In", "2b", 0, 0, 0.5]], "relaxed_in": "r²SCAN", "starting_structure": "a calculated one from the Materials Project"}, "values": {"plasma_frequency_eV": 4.2, "rms_fermi_velocity_1e5_m_per_s": 5.43, "resistivity_times_mean_free_path_1e-16_ohm_m2": 16.6, "lowest_plasma_frequency_eV": 3.12, "highest_plasma_frequency_eV": 5.78, "resistivity_times_mean_free_path_along_best_axis_1e-16_ohm_m2": 9.0, "resistivity_times_mean_free_path_along_worst_axis_1e-16_ohm_m2": 28.8}, "ground_state": {"method": "r²SCAN", "program": "our DFT code", "energy_above_hull_meV_per_atom": 0, "magnetic_order_without_4f_moments": "none"}, "notes_on_the_results": {"notes": ["The plasma frequency is 3.12 eV in the ab plane and 5.78 along c, with a root mean square of 4.20. On their own k-mesh, these sums have 0.51 states per eV and atom at the Fermi level.", "The resistivity times λ is 28.8 × 10⁻¹⁶ Ω m² in the ab plane and 9.00 along c, with a harmonic mean of 16.6."]}, "run_times": {"this_property": ["Our DFT code, r²SCAN single point with band energies (10 atoms, 192 k-points, bands at 48 k-points): 28 s on 4 vCPUs (AMD EPYC).", "Our DFT code, r²SCAN single point with band energies, 9 runs (10 atoms, 192 k-points): from 12 s (bands at 105 k-points) to 29 s (bands at 787 k-points) on 16 vCPUs (AMD EPYC), summing to 3.0 min.", "BoltzTraP2, band interpolation and Boltzmann transport, 5 runs (10 atoms, 8 bands): from 6 s (48 irreducible k-points) to 23 s (1,573 irreducible k-points) on 4 vCPUs (AMD EPYC), summing to 60 s.", "Together these used 53 vCPU-minutes."]}}